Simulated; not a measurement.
{"formula": "Fe2MnGa", "space_group": "P4/mmm", "property": "surface energy and work function", "of": {"face": "(0 0 1)", "terminations": ["MnGa, with 2 Fe at 1.96 Å beneath it as cut", "2 Fe, with MnGa at 1.96 Å beneath it as cut"]}, "method": {"name": "r²SCAN on a slab", "program": "dft", "known_error": "In our r²SCAN tests on four faces of Fe and Ni, work functions were 0.25 to 1.0 eV too low, and Fe's mean surface energy matched measurement; other magnets' are untested."}, "notes": ["The slab was started in the crystal's magnetic order, and no other was tried at the face.", "The surface stress is rough: in our test on one face of a metal, it went from 0.8 to 1.9 N/m with the mesh and the thickness.", "The moments are sizes, for each element's outermost atoms, however deep those lie. Each is within a sphere whose radius is about 0.4 of its atom's shortest bond, so a change in that bond at the face changes the value by that alone.", "The cut breaks 31.1 Fe–Ga (2.66 Å) and 31.1 Fe–Mn (2.66 Å) bonds per nm², for the two new faces together.", "The slab's two sides differ, so its energy and stress are their means, and any pair of numbers is in the order of the terminations.", "The slab is bare and stoichiometric. A learned potential (PET-OMat) chose its cut and starting positions, from which r²SCAN relaxed it, with its middle held. A reconstruction may have been missed, and no other thickness was tried.", "The remaining notes are on the crystal's structure and ground state.", "r²SCAN puts the magnetic metals Cr, Fe and Co too low in energy beside many of their compounds, so one that has been made can seem unstable, most of all where that element is among its competing phases.", "r²SCAN can give a metal moments that are too large, or that the real one lacks, and can choose the wrong order."], "values": {"mean_surface_energy_J_per_m2": 2.0, "work_function_eV": [4.61, 4.58], "mean_tensile_surface_stress_averaged_over_directions_N_per_m": 1.2, "outer_atoms_move_out_from_slab_middle_A": [{"Mn": 0.1, "Ga": -0.03}, {"Fe": -0.03}], "moment_within_spheres_of_topmost_atoms_μB": [{"Mn": 3.69, "Fe": 2.69}, {"Mn": 3.2, "Fe": 3.01}], "their_moment_within_spheres_in_the_crystal_μB": [{"Mn": 3.16, "Fe": 2.67}, {"Mn": 3.16, "Fe": 2.67}]}, "structure": {"cell": {"a": 3.588, "c": 3.919}, "sites": [["Fe", "2e", 0, 0.5, 0.5], ["Mn", "1a", 0, 0, 0], ["Ga", "1c", 0.5, 0.5, 0]], "relaxed_in": "r²SCAN", "starting_structure": "a calculated one from the Open Quantum Materials Database", "slab": {"atoms": 12, "thickness_A": 11.8, "surface_cell": {"a": 3.59, "b": 3.59, "gamma": 90.0}}}, "ground_state": {"method": "r²SCAN", "program": "dft", "energy_above_hull_meV_per_atom": 30, "magnetic_order": "ferromagnetic"}, "run_times": {"this_property": ["The learned potential PET-OMat, first guess at the structure, which DFT may not use (4 atoms): 5 s on 4 vCPUs (AMD EPYC).", "The learned potential PET-OMat, screening and relaxations of candidate slabs, 3 runs (at most 96 atoms): from 17 s (1 face) to 67 s (13 faces) on 16 vCPUs (Intel Xeon), summing to 1.8 min.", "r²SCAN relaxation in a fixed cell, 3 runs (spin-polarised, cell with vacuum): from 34 s (12 atoms, 121 k-points, 5 steps) to 36 s (20 atoms, 64 k-points, 5 steps) on 16 vCPUs (Intel Xeon), summing to 1.7 min.", "r²SCAN single point, 3 runs (spin-polarised, cell with vacuum): from 25 s (12 atoms, 256 k-points) to 47 s (20 atoms, 121 k-points) on 16 vCPUs (Intel Xeon), summing to 1.9 min.", "r²SCAN single point, 3 runs (4 atoms, spin-polarised): from 22 s (4,352 k-points) to 2.0 min (3,751 k-points) on 4 vCPUs, summing to 3.0 min.", "Together these used 98 vCPU-minutes.", "These runs were for 3 cuts of its faces together."]}}